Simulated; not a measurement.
{"formula": "LiCaPuCl6", "space_group": "P-31c", "property": "band gap", "method": {"name": "HSE06, without phonons or spin–orbit coupling", "program": "dft", "known_error": "We have no test on such magnets, and in our tests on four magnetic dioxides of actinides HSE06 missed the measured gap by 0.3 eV on average."}, "notes": ["The least direct gap is taken within one spin.", "Spin–orbit coupling, which is left out, splits a partly filled f shell, and may change this gap markedly.", "The remaining notes are on the crystal's structure and ground state.", "A partly filled 5f shell has several states in r²SCAN, and a calculation can end in one that is up to 0.1 eV per atom above the lowest, with another gap and another ranking of the magnetic orders.", "r²SCAN puts the filled 5f levels of plutonium too high and the empty ones too low, so the real gap may be much wider than r²SCAN's, as it was by 1.5 to 2 eV in our tests of three dioxides.", "r²SCAN+rVV10 can choose the wrong magnetic order, or give one to a crystal that really has none."], "caution": "The crystal's structure or ground state is in some doubt; see the notes after the results.", "values": {"band_gap_eV": 3.64, "gap_type": "indirect, but nearly direct", "valence_top_at": "Γ", "conduction_bottom_at": "M", "least_direct_gap_eV": 3.67, "least_direct_gap_at": "Γ", "band_gap_with_spin_orbit_eV": null}, "structure": {"cell": {"a": 6.659, "c": 12.014}, "sites": [["Li", "2c", "1/3", "2/3", 0.25], ["Ca", "2b", 0, 0, 0], ["Pu", "2d", "2/3", "1/3", 0.25], ["Cl", "12i", 0.0187, 0.3506, 0.1274]], "relaxed_in": "r²SCAN+rVV10", "starting_structure": "a calculated one from the Alexandria database"}, "ground_state": {"method": "r²SCAN+rVV10", "program": "dft", "energy_above_hull_meV_per_atom": 44, "band_gap_eV": 1.12, "band_gap_with_spin_orbit_eV": 0.97, "magnetic_order": "ferromagnetic", "kind_of_order_is_decided_in_this_method": false}, "notes_on_the_results": {"notes": ["Both edges belong to the majority spin.", "HSE06 with spin–orbit coupling isn't set up here for magnets. The change that the coupling makes in r²SCAN+rVV10 would leave a gap of 3.49 eV, but what it does to this partly filled shell there needn't hold in HSE06.", "The remaining notes are on the crystal's structure and ground state.", "The ground state's moments on plutonium are the spins alone, without the orbital moments that spin–orbit coupling brings. The real moments on plutonium, and their order, may be quite different, or they may vanish.", "The magnetic order is undecided, since the lowest states are too close to rank with confidence.", "A distortion to a lower symmetry strains the crystal by up to 0.5%, which is averaged out in the structure that is given."]}, "run_times": {"this_property": ["HSE06 single point with band energies, 2 runs (18 atoms, 18 k-points, bands at 4 k-points, spin-polarised): 8.6 to 9.6 min each on 16 vCPUs (Intel Xeon).", "PBEsol+U single point, 2 runs (18 atoms, 12 k-points, spin-polarised): 20 to 43 s each on 4 vCPUs (Intel Xeon).", "PBEsol+U search for the lowest filling of the orbitals (18 atoms, 12 k-points, spin-polarised, light settings): 96 s on 4 vCPUs (Intel Xeon).", "Together these used 5.0 vCPU-hours."]}}